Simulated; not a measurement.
{"formula": "ErMn4Al8", "space_group": "I4/mmm", "property": "plasma frequency and Fermi velocity", "method": {"name": "r²SCAN", "program": "Our DFT code and BoltzTraP2 26.3.1", "known_error": "In our tests on 28 metals, its plasma frequencies missed the measured ones by 13% in the median and were mostly too high, most of all in the magnets Fe and FeSn, at 1.7 and 2.6 times the measured."}, "notes": ["BoltzTraP2 interpolated the bands from 2376 irreducible k-points. The sums over the Fermi surface are at 300 K, without spin–orbit coupling. The plasma frequency is Drude's, unscreened. All electrons are taken to have one mean free path λ, which isn't calculated. Correlations that make electrons heavier are left out.", "These are the figures of the magnetic order that is given, and can change much with that order.", "The remaining notes are on the crystal's structure and ground state.", "Er is calculated as trivalent, with its 4f electrons held in the core, so their moment and levels are left out. Its PAW file is pslibrary's, regenerated with an added f projector that was set by agreement with VASP.", "A non-collinear magnetic order, of which none was calculated, may be lower.", "r²SCAN can give a metal moments that are too large, or that the real one lacks, and can choose the wrong order."], "caution": "The crystal's structure or ground state is in some doubt; see the notes after the results.", "values": {"plasma_frequency_eV": 2.61, "rms_fermi_velocity_1e5_m_per_s": 3.72, "resistivity_times_mean_free_path_1e-16_ohm_m2": 28.3, "lowest_plasma_frequency_eV": 2.31, "highest_plasma_frequency_eV": 3.13, "resistivity_times_mean_free_path_along_best_axis_1e-16_ohm_m2": 19.4, "resistivity_times_mean_free_path_along_worst_axis_1e-16_ohm_m2": 36.7}, "structure": {"cell": {"a": 8.864, "c": 5.077}, "sites": [["Er", "2a", 0, 0, 0], ["Mn", "8f", 0.25, 0.25, 0.25], ["Al", "8i", 0.3414, 0, 0], ["Al", "8j", 0.2795, 0.5, 0]], "relaxed_in": "r²SCAN", "starting_structure": "a calculated one from the Materials Project"}, "ground_state": {"method": "r²SCAN", "program": "our DFT code", "energy_above_hull_meV_per_atom": 0, "magnetic_order_without_4f_moments": "antiferromagnetic"}, "notes_on_the_results": {"notes": ["The plasma frequency is 2.31 eV in the ab plane and 3.13 along c, with a root mean square of 2.61. On their own k-mesh, these sums have 0.29 states per eV and atom at the Fermi level.", "The resistivity times λ is 36.7 × 10⁻¹⁶ Ω m² in the ab plane and 19.4 along c, with a harmonic mean of 28.3.", "The remaining notes are on the crystal's structure and ground state.", "Against the structure on which the magnetic orders were first compared, the lowest one's relaxation strains the crystal by up to 2.4% and shifts atoms by up to 0.04 Å."]}, "run_times": {"this_property": ["Our DFT code, r²SCAN single point with band energies, 18 runs (26 atoms, 250 k-points, spin-polarised): from 26 s (bands at 30 k-points) to 83 s (bands at 396 k-points) on 16 vCPUs (AMD EPYC), summing to 20 min.", "BoltzTraP2, band interpolation and Boltzmann transport, 6 runs (26 atoms, 22 bands): from 4 s (378 irreducible k-points) to 50 s (2,376 irreducible k-points) on 4 vCPUs, summing to 82 s.", "Together these used 5.5 vCPU-hours."]}}